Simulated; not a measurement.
{"formula": "LaMg3Zn", "space_group": "P2_1/m", "property": "orbital make-up of the electronic states", "method": {"name": "r²SCAN, with Löwdin's projections of the states", "program": "our DFT code", "known_error": "In our tests on 61 crystals, our DFT code and VASP agreed within 0.05 eV on a centre and 1 point on a share nine times in ten, but another choice of orbitals often changes a share by 10 to 60% of itself, and typically moves a centre by 0.1 eV, or by 0.3 for an early metal's d and 0.7 for a metal's p."}, "notes": ["Our DFT code projects the states on free atoms' orbitals, made orthogonal by Löwdin's method, and our own script averages over energy, so counts and shares are approximate.", "A shell's centre is the mean energy of the middle 80% of its filled states, over all its element's atoms, and its marks are the means around their 10% and 90% points. Its count includes its share of the bonds, so a formally empty shell has one too.", "In our tests against measurement (in arXiv:1505.05245 and arXiv:2007.11150), r²SCAN put the d states of Zn and Cd 1.6 to 3.2 eV too high.", "Energies are from the Fermi level, and states are counted down to −12 eV, or −17 for La 5d and Zn 3d. A shell may have gaps between its marks, so its centre is a mean and needn't be a level. Weight in a distant band can pull a mark far out, and the centre too.", "Densities of states are of both spins, and are converged to about 5%, except beside narrow peaks and in dips. Those at the Fermi level are averaged over about 0.1 eV, so beside a steep edge they take in its tail.", "The d shell of La is wide enough to take in part of the neighbours' states, so its weight in the filled states and at the Fermi level can be too high.", "The f shell of La is empty in the free atom, so its count is mixed in from other states, and its weight in the filled states and at the Fermi level depends much on the projection."], "caution": "Some of these results are doubtful; see the notes after them.", "structure": {"cell": {"a": 5.969, "b": 5.981, "c": 7.494, "beta": 112.8}, "sites": [["La", "2e", 0.209, 0.25, 0.1258], ["Mg", "2e", 0.6628, 0.25, 0.6089], ["Mg", "4f", 0.2135, 0.0057, 0.693], ["Zn", "2e", 0.6256, 0.25, 0.9624]], "relaxed_in": "r²SCAN", "starting_structure": "a calculated one from the Alexandria database"}, "values": {"filled_shells": {"La 5d": {"electrons_per_atom": 3.0, "centre_eV": -1.55, "lower_mark_eV": -4.3, "upper_mark_eV": -0.2}, "La 4f": {"electrons_per_atom": 0.1, "centre_eV": -0.97, "lower_mark_eV": -3.1, "upper_mark_eV": -0.1}, "Zn 3d": {"electrons_per_atom": 10.0, "centre_eV": -7.44, "lower_mark_eV": -7.5, "upper_mark_eV": -7.4}}, "states_at_the_fermi_level_per_eV_per_atom": 0.75, "mean_states_per_eV_per_atom_in_ranges_from_the_fermi_level": {"−1.5 to 0 eV": 0.55, "−0.3 to 0 eV": 0.65, "0 to 0.3 eV": 0.76, "0 to 1.5 eV": 0.67}, "shares_at_the_fermi_level_percent": {"La 5d": 50, "La 4f": 4, "the rest": 46}, "states_at_the_fermi_level_per_eV_per_atom_of_its_element": {"La 5d": 1.87, "La 4f": 0.15, "Zn 3d": 0.012}}, "ground_state": {"method": "r²SCAN", "program": "our DFT code", "energy_above_hull_meV_per_atom": 72, "magnetic_order": "none"}, "notes_on_the_results": {"notes": ["Within 1.5 eV of the Fermi level the density of states, per eV and atom and averaged over about 0.1 eV, is highest (1.04) at the upper end of that range. Within 1.5 eV of the Fermi level it is lowest (0.38) at +0.95 eV.", "The rest of the states lies in shells that aren't named, such as most elements' outer s, or in no orbital, as between the atoms. At the Fermi level it is so large that the named shells are a poor description. Most metals' empty p shells aren't projected on, so their neighbours' counts and shares take in part of that weight."]}, "run_times": {"this_property": ["Our DFT code, r²SCAN single point with density of states (10 atoms, 210 k-points, 1,320-point k-mesh for the density of states): 31 s on 16 vCPUs (AMD EPYC)."]}}